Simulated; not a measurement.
{"formula": "ZrSeS", "space_group": "P3m1", "property": "dielectric response", "method": {"name": "r²SCAN perturbation theory for the field, and r²SCAN+rVV10 finite displacements for the vibrations, at 0 K", "program": "dft", "known_error": "In our tests against measurements, in r²SCAN, electronic permittivities over 5, in transition metals' compounds, were typically 16% too high (12 crystals), and static ones from 20 to 40 were 16% off (20, mostly measured at room temperature)."}, "notes": ["In our tests on crystals that have gaps under 1.5 eV and no Pb or Bi, the electronic permittivity was up to 40% off.", "The indices and the reflectance, at normal incidence, hold well below the gap and above the vibrations, and the polarisability is by Clausius and Mossotti's relation. A single permittivity is a mean over directions, and the single index and the reflectance follow from the mean electronic permittivity. The principal indices are listed lowest first, and the birefringence is their spread.", "Tensors have x along a and y in the plane of a and b, and a Born tensor is that of the atom at its site's listed position, with a row for each direction of the field.", "The listed frequencies are harmonic, at Γ and transverse, with each degenerate set given once. Stability away from Γ wasn't calculated.", "The static permittivity is for a cell that keeps its shape, so it leaves out any part from a piezoelectric strain."], "caution": "The crystal's structure or ground state is in some doubt; see the notes after the results.", "values": {"static_permittivity": 33.3, "electronic_permittivity": 9.52, "ionic_permittivity": 23.8, "refractive_index": 3.08, "principal_refractive_indices": [2.374, 3.385, 3.385], "birefringence": 1.011, "reflectance_below_the_gap": 0.261, "electronic_polarisability_Å3_per_formula_unit": 12.8, "static_permittivity_tensor": [[46.9, 0, 0], [0, 46.9, 0], [0, 0, 6.25]], "electronic_permittivity_tensor": [[11.5, 0, 0], [0, 11.5, 0], [0, 0, 5.63]], "born_charges_e": [{"site": "Zr", "mean": 5.23, "tensor": [[6.92, 0, 0], [0, 6.92, 0], [0, 0, 1.85]]}, {"site": "Se", "mean": -2.47, "tensor": [[-3.31, 0, 0], [0, -3.31, 0], [0, 0, -0.78]]}, {"site": "S", "mean": -2.76, "tensor": [[-3.61, 0, 0], [0, -3.61, 0], [0, 0, -1.07]]}], "infrared_active_frequencies_cm-1": [123, 224, 234, 312], "permittivity_that_each_adds": [20.0, 3.6, 0.04, 0.17], "other_optical_frequencies_cm-1": [], "highest_polar_longitudinal_frequency_cm-1": 326}, "structure": {"cell": {"a": 3.731, "c": 6.029}, "sites": [["Zr", "1a", 0, 0, 0], ["Se", "1b", "1/3", "2/3", 0.2686], ["S", "1c", "2/3", "1/3", 0.7697]], "relaxed_in": "r²SCAN+rVV10", "starting_structure": "a calculated one from the Materials Project"}, "ground_state": {"method": "r²SCAN+rVV10", "program": "dft", "energy_above_hull_meV_per_atom": 0, "magnetic_order": "none"}, "notes_on_the_results": {"notes": ["Of the 23.8 that the ions add to the mean permittivity, 20.0 comes from the vibration at 123 cm⁻¹ (kinetic energy 50% Se and 49% Zr) and 3.60 from that at 224 cm⁻¹ (84% S and 11% Se). The polar vibrations' mean frequency, weighted by what each adds and taken over inverse squares, is 131 cm⁻¹.", "The lowest optical vibration's kinetic energy is 50% Se and 49% Zr, and the highest one's 71% S and 29% Zr.", "The remaining notes are on the crystal's structure and ground state.", "At its size, the gap in r²SCAN+rVV10 is typically 20 to 40% too narrow, by our tests, and can be under half the real one."]}, "run_times": {"this_property": ["r²SCAN+rVV10 finite-difference Γ-point phonons with their ground state (3 atoms, 243 k-points): 28 s on 4 vCPUs (Intel Xeon 6975P-C).", "r²SCAN DFPT permittivity and Born charges with their ground state (3 atoms, 243 k-points, 1,125-point k-mesh for the density and further k-points of its own for the field's response): 23 s on 4 vCPUs (AMD EPYC 9R05).", "Together these used 3.4 vCPU-minutes."]}}